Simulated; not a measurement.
{"formula": "HfTi2MnCo8", "space_group": "R3m", "property": "relaxed structure and formation energy", "method": {"name": "r²SCAN", "program": "dft", "known_error": "On magnetic metals in our tests, it missed measured formation enthalpies by 0.08 eV per atom and volumes by 2% on average. Its competing phases and elements may have used any of our builds. Put on one zero, their energies agreed within 0.13 meV per atom in nine of ten, but about one magnetic run in fifty ended in another state."}, "notes": ["A learned potential took the relaxation's first steps, and DFT finished it. No distortion of lower symmetry was looked for, except any that an order of spins or orbitals brings, so the crystal may be unstable against one.", "The values with spin–orbit coupling rest on a further run, with no atom moved and the spins started along c. All the others leave it out.", "The hull is built from a list of measured and predicted phases of these elements, in the same method. Most of those were relaxed by a learned potential and then loosely by DFT, which in a few left the potential's cell as it was.", "In our tests the cohesive energies of 22 transition metals missed by 0.4 eV per atom on average, and a compound carries its elements' errors in proportion.", "The states at the Fermi level are averaged over about 0.1 eV.", "A label such as Ti1 counts that element's sites, in the structure's order.", "Our list of phases has no other structure of this formula, so none was compared.", "r²SCAN puts the magnetic metals Cr, Fe and Co too low in energy beside many of their compounds, so one that has been made can seem unstable, most of all where that element is among its competing phases. In our tests, the formation energies of CoSb, Co₂P, Zr₂Co, HfCo₂, FeGe, FeSi and Cr₃Si lay about 0.1 to 0.2 eV per atom above measured ones, but those of Pt's alloys with Cr or Fe (CrPt₃, FePt, FePt₃ and Fe₃Pt) lay about as far below.", "r²SCAN can give a metal moments that are too large, or that the real one lacks, and can choose the wrong order."], "structure": {"cell": {"a": 4.748, "c": 23.325}, "sites": [["Hf", "3a", 0, 0, 0], ["Ti", "3a", 0, 0, 0.1279], ["Ti", "3a", 0, 0, 0.5051], ["Mn", "3a", 0, 0, 0.6259], ["Co", "3a", 0, 0, 0.314], ["Co", "3a", 0, 0, 0.8142], ["Co", "9b", 0.1659, 0.8341, 0.3991], ["Co", "9b", 0.1677, 0.8323, 0.8965]], "relaxed_in": "r²SCAN", "before_relaxation": {"source": "a calculated one, made by putting other elements into a structure from the Materials Project or the Crystallography Open Database and relaxing it with the learned potential PET-OMat", "space_group": "R3m", "cell": {"a": 4.74, "c": 23.263}, "sites": [["Hf", "3a", 0, 0, 0], ["Ti", "3a", 0, 0, 0.1297], ["Ti", "3a", 0, 0, 0.5078], ["Mn", "3a", 0, 0, 0.6281], ["Co", "3a", 0, 0, 0.3148], ["Co", "3a", 0, 0, 0.8153], ["Co", "9b", 0.1664, 0.8336, 0.3999], ["Co", "9b", 0.1681, 0.8319, 0.8975]]}}, "values": {"formation_energy_eV_per_atom": -0.244, "energy_above_hull_meV_per_atom": 41, "cohesive_energy_eV_per_atom": 4.97, "band_gap_eV": 0.0, "states_at_fermi_level_per_eV_per_atom": 0.79, "unenhanced_sommerfeld_coefficient_mJ_per_K2_per_mol_of_atoms": 1.85, "density_g_per_cm3": 8.76, "volume_Å3_per_atom": 12.65, "magnetic_order": "ferrimagnetic", "kind_of_order_is_decided_in_this_method": true, "net_moment_μB_per_formula_unit": 13.19, "formation_energy_with_spin_orbit_eV_per_atom": -0.246, "band_gap_with_spin_orbit_eV": 0.0, "states_at_fermi_level_with_spin_orbit_per_eV_per_atom": 0.79, "dimensions_of_bonding": 3, "is_polar": true, "nearest_neighbours_Å": {"Co–Co": 2.35, "Ti–Co": 2.73, "Hf–Co": 2.78, "Mn–Co": 2.79}, "neighbours": {"Hf": "12 Co (6 at 2.78 and 6 at 2.83 Å), 3 Mn at 2.90 Å and 1 Ti at 2.98 Å", "Ti1": "12 Co (3 at 2.74 and 9 at 2.78 Å), 3 Ti at 2.93 Å and 1 Hf at 2.98 Å", "Ti2": "12 Co (6 at 2.73, 3 at 2.80 and 3 at 2.82 Å), 1 Mn at 2.82 Å and 3 Ti at 2.93 Å", "Mn": "12 Co (9 at 2.79 and 3 at 2.84 Å), 1 Ti at 2.82 Å and 3 Hf at 2.90 Å", "Co1": "6 Co (3 at 2.39 and 3 at 2.41 Å), 3 Hf at 2.78 Å and 3 Mn at 2.79 Å [icosahedron]", "Co2": "6 Co (3 at 2.35 and 3 at 2.36 Å) and 6 Ti (3 at 2.78 and 3 at 2.80 Å) [icosahedron]", "Co3": "6 Co at 2.35 to 2.41 Å, 3 Ti (2 at 2.78 and 1 at 2.82 Å), 2 Hf at 2.83 Å and 1 Mn at 2.84 Å [icosahedron]", "Co4": "6 Co (3 at 2.36 and 3 at 2.39 Å), 3 Ti (2 at 2.73 and 1 at 2.74 Å), 1 Hf at 2.78 Å and 2 Mn at 2.79 Å [icosahedron]"}, "lowest_mixture_of_other_formulas": [{"formula": "Ti2MnCo3", "space_group": "P-3m1", "share_of_atoms": 0.5, "formation_energy_eV_per_atom": -0.4, "structure_is_by_analogy": true}, {"formula": "Hf6Co23", "space_group": "Fm-3m", "share_of_atoms": 0.403, "formation_energy_eV_per_atom": -0.211, "structure_is_from": "the Materials Project"}, {"formula": "Co", "share_of_atoms": 0.097}], "energy_above_that_mixture_meV_per_atom": 41}, "notes_on_the_results": {"notes": ["The formation energy is relative to hcp Hf, ω-Ti (lower in r²SCAN than its usual form), antiferromagnetic δ-Mn (lower in r²SCAN than its usual form) and ferromagnetic fcc Co (lower in r²SCAN than its usual form)."]}, "run_times": {"relaxation_and_ground_state": ["The learned potential PET-OMat, first guess at the structure, which DFT may not use (12 atoms): 8 s on 4 vCPUs (AMD EPYC).", "r²SCAN single point, 2 runs (12 atoms, spin-polarised): 50 s (64 k-points) and 2.5 min (338 k-points, light settings) on 4 vCPUs (Intel Xeon 6975P-C).", "r²SCAN relaxation, 4 runs (spin-polarised): from 49 s (12 atoms, 256 k-points, 7 steps) to 2.8 min (24 atoms, 128 k-points, 6 steps) on 4 vCPUs, summing to 8.3 min.", "r²SCAN single point, 34 runs (spin-polarised): from 20 s (12 atoms, 338 k-points, light settings) to 11 min (24 atoms, 169 k-points, light settings) on 4 vCPUs, summing to 66 min.", "r²SCAN single point, 3 runs (24 atoms, 169 k-points, spin-polarised, light settings): 20 to 28 s each on 16 vCPUs, summing to 69 s.", "r²SCAN single point with band energies (12 atoms, 784 k-points, bands at 154 k-points, spin-polarised): 3.9 min on 4 vCPUs (Intel Xeon Platinum 8488C).", "r²SCAN single point with density of states (12 atoms, 108 k-points, 864-point k-mesh for the density of states, spin-polarised): 37 s on 4 vCPUs (AMD EPYC).", "r²SCAN+SOC single point with density of states (12 atoms, 108 k-points, 864-point k-mesh for the density of states): 30 s on 16 vCPUs (AMD EPYC).", "Together these used 5.9 vCPU-hours."]}}